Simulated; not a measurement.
{"formula": "AgCdInSe3", "space_group": "Cm", "property": "infrared spectrum", "method": {"name": "r²SCAN+rVV10, from the harmonic vibrations at Γ and the Born charges, with the response to a field in r²SCAN", "program": "dft", "known_error": "In our tests of r²SCAN on 200 measured infrared and Raman lines of 41 crystals, half of the frequencies were within 1.6% and nine in ten within 7%, soft ones worst, but no intensity was compared with a measurement."}, "notes": ["By symmetry, the optical modes are 10A′ + 5A″, seen in both Raman and infrared spectra.", "The lines are at their harmonic, transverse frequencies. Stability away from Γ wasn't calculated. Intensities are areas, averaged over directions and for a mole of the formula as it's written. A relative one has the largest as 100. Brackets give the direction of the field that is absorbed. Only the main shares of the kinetic energy are given. A line with no motion named may still stretch bonds.", "The remaining notes are on the crystal's structure and ground state.", "r²SCAN+rVV10 puts Cu's and Ag's filled d levels too high, so such a compound's gap is typically 0.6 to 1.1 eV too narrow, and can close."], "caution": "Some of these results are doubtful; see the notes after them.", "values": {"infrared_active_lines": 15, "strongest_line_cm-1": null}, "structure": {"cell": {"a": 14.226, "b": 4.26, "c": 6.13, "beta": 115.66}, "sites": [["Ag", "2a", 0, 0, 0], ["Cd", "2a", 0.3338, 0, 0.3316], ["In", "2a", 0.662, 0, 0.6448], ["Se", "2a", 0.1647, 0, 0.9035], ["Se", "2a", 0.498, 0, 0.2452], ["Se", "2a", 0.8305, 0, 0.5821]], "relaxed_in": "r²SCAN+rVV10", "starting_structure": "a calculated one, made by putting other elements into a structure from the Materials Project or the Crystallography Open Database and relaxing it with the learned potential PET-OMat"}, "ground_state": {"method": "r²SCAN+rVV10", "program": "dft", "energy_above_hull_meV_per_atom": 14, "magnetic_order": "none"}, "notes_on_the_results": {"notes": ["In r²SCAN+rVV10 the least direct gap is only 0.18 eV, which is too small for us to rely on the response to a field. So the spectrum's numbers are only as calculated, and none but the number of lines counts as a value.", "The second strongest line, at 154 cm⁻¹, is 97% as strong as the strongest, so a small error could make them change places.", "The Born charges, as means over directions and each element's atoms, are 1.27 for Ag, 2.29 for Cd, 2.80 for In and −2.12 for Se.", "The highest longitudinal wave lies at 238 cm⁻¹."]}, "run_times": {"this_property": ["r²SCAN+rVV10 finite-difference Γ-point phonons with their ground state (6 atoms, 243 k-points): 9.7 min on 16 vCPUs (Intel Xeon).", "r²SCAN DFPT permittivity and Born charges with their ground state (6 atoms, 243 k-points, 1,008-point non-uniform k-mesh for the field's response in a reduced basis): 10 min on 16 vCPUs (Intel Xeon).", "Together these used 5.2 vCPU-hours."]}}